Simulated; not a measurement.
{"formula": "Sr2CuWO6", "space_group": "I4/m", "property": "surface energy and band edges", "of": {"face": "(0 0 1)", "terminations": ["O, with 2 Sr at 0.22 Å beneath it as cut", "CuWO4, with O at 1.92 Å beneath it as cut"]}, "method": {"name": "r²SCAN on a slab, with HSE06 for the band edges that are marked so", "program": "dft", "known_error": "Magnets with a gap are untested, and on ten faces of other crystals ionisation energies were on average 0.8 eV too low in r²SCAN and 0.4 eV off in HSE06, and up to 1.7 and 1.1 too low."}, "notes": ["The slab was started in the crystal's magnetic order, and no other was tried at the face.", "The band edges are the crystal's own, and leave out the face's states in the gap, which either side may hold.", "The moments are sizes, for each element's outermost atoms, however deep those lie. Each is within a sphere whose radius is about 0.4 of its atom's shortest bond, so a change in that bond at the face changes the value by that alone.", "The cut breaks 27.5 Sr–O (2.64 to 3.11 Å), 3.4 Cu–O (2.35 Å) and 3.4 W–O (1.92 Å) bonds per nm², for the two new faces together.", "The slab's two sides differ, so its energy and stress are their means, and any pair of numbers is in the order of the terminations.", "The slab's atoms weren't shaken in DFT, so any distortion that orders the orbitals at the face may have been missed. In our tests with a U on six faces whose ions have a choice of orbitals, shaking lowered two surface energies, by 12 and 23%.", "The slab is bare and stoichiometric. A learned potential (PET-OMat) chose its cut and starting positions, from which r²SCAN relaxed it, with its middle held. A reconstruction may have been missed.", "The values leave out spin–orbit coupling.", "The remaining notes are on the crystal's structure and ground state.", "r²SCAN can choose the wrong magnetic order, or give one to a crystal that really has none."], "caution": "The crystal's structure or ground state is in some doubt; see the notes after the results.", "values": {"mean_surface_energy_J_per_m2": 1.21, "ionisation_energy_eV": [3.97, 5.7], "electron_affinity_eV": [2.79, 4.51], "ionisation_energy_hse06_eV": [5.29, 6.9], "electron_affinity_hse06_eV": [1.6, 3.21], "filled_surface_states_above_valence_top_eV": 0.63, "mean_tensile_surface_stress_averaged_over_directions_N_per_m": 1.4, "outer_atoms_move_out_from_slab_middle_A": [{"O": 0.01}, {"O": -0.06, "Cu": 0.05, "W": -0.21}], "moment_within_spheres_of_topmost_atoms_μB": [{"Cu": 0.69}, {"Cu": 0.68}], "their_moment_within_spheres_in_the_crystal_μB": [{"Cu": 0.68}, {"Cu": 0.68}]}, "structure": {"cell": {"a": 5.391, "c": 8.543}, "sites": [["Sr", "4d", 0, 0.5, 0.25], ["Cu", "2a", 0, 0, 0], ["W", "2b", 0, 0, 0.5], ["O", "4e", 0, 0, 0.2753], ["O", "8h", 0.2062, 0.3, 0]], "relaxed_in": "r²SCAN", "starting_structure": "a measured one from the Crystallography Open Database", "slab": {"atoms": 100, "thickness_A": 21.4, "surface_cell": {"a": 5.39, "b": 10.78, "gamma": 90.0}}}, "ground_state": {"method": "r²SCAN", "program": "dft", "energy_above_hull_meV_per_atom": 24, "magnetic_order": "antiferromagnetic"}, "notes_on_the_results": {"notes": ["Another cut of this face gives 1.18 J/m².", "The remaining notes are on the crystal's structure and ground state.", "Learned potentials relaxed some other structures of this formula and put them higher, and DFT didn't calculate them, so one may still be lower.", "Without a U, the gap in r²SCAN of a compound with moments on an open d shell can be several times too narrow."]}, "run_times": {"this_property": ["The learned potential PET-OMat, first guess at the structure, which DFT may not use (20 atoms): 13 s on 4 vCPUs (AMD EPYC).", "The learned potential PET-OMat, screening and relaxations of candidate slabs, 4 runs: from 2.1 min (at most 200 atoms, 1 face) to 5.5 min (at most 96 atoms, 11 faces) on 16 vCPUs (AMD EPYC), summing to 14 min.", "r²SCAN relaxation in a fixed cell, 8 runs (spin-polarised, cell with vacuum): from 87 s (60 atoms, 6 k-points, 11 steps) to 11 min (100 atoms, 15 k-points, 6 steps) on 16 vCPUs (AMD EPYC), summing to 33 min.", "r²SCAN single point, 17 runs (spin-polarised): from 15 s (20 atoms, 48 k-points) to 6.0 min (100 atoms, 18 k-points, cell with vacuum) on 16 vCPUs (AMD EPYC), summing to 31 min.", "r²SCAN single point with band energies, 5 runs (spin-polarised): from 12 s (20 atoms, 32 k-points, bands at 1 k-point) to 8.8 min (100 atoms, 18 k-points, bands at 22 k-points, cell with vacuum) on 16 vCPUs (AMD EPYC), summing to 24 min.", "HSE06 single point with band energies (20 atoms, 32 k-points, bands at 6 k-points, spin-polarised): 81 s on 16 vCPUs (AMD EPYC).", "HSE06 single point, 2 runs (80 atoms, spin-polarised, cell with vacuum): 2.0 h (6 k-points) and 2.4 h (4 k-points) on 32 vCPUs (AMD EPYC).", "HSE06 single point (60 atoms, 6 k-points, spin-polarised, cell with vacuum): 94 min on 16 vCPUs (AMD EPYC).", "HSE06 single point, unfinished (60 atoms, 6 k-points, spin-polarised, cell with vacuum): 5.0 h on 16 vCPUs (AMD EPYC).", "Together these used 274 vCPU-hours.", "These runs were for 4 cuts of its faces together."]}}